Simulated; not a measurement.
{"formula": "BaRuO4Br", "space_group": "C2/m", "property": "relaxed structure and formation energy", "method": {"name": "r²SCAN", "program": "dft", "known_error": "On oxides and halides in our tests, it missed measured formation enthalpies by 0.07 eV per atom and volumes by 1% on average. Its competing phases and elements may have used any of our builds. Put on one zero, their energies agreed within 0.13 meV per atom in nine of ten, but about one magnetic run in fifty ended in another state."}, "notes": ["A learned potential took the relaxation's first steps, and DFT finished it. No distortion of lower symmetry was looked for, except any that an order of spins or orbitals brings, so the crystal may be unstable against one.", "The hull is built from a list of measured and predicted phases of these elements, in the same method. Most of those were relaxed by a learned potential and then loosely by DFT, which in a few left the potential's cell as it was.", "In our tests the cohesive energies of 22 transition metals missed by 0.4 eV per atom on average, and a compound carries its elements' errors in proportion.", "A label such as O1 counts that element's sites, in the structure's order.", "The formation energy is relative to bcc Ba, hcp Ru, solid Br₂ and O₂ molecules.", "Our list of phases has no other structure of this formula, so none was compared.", "Its gap is called direct or indirect in the zone of the magnetic cell, which is twice as large as the crystal's primitive cell and folds its bands.", "The calculation leaves out spin–orbit coupling, which is strong on Ru, and can change or remove the moments, and with them the order and any gap.", "r²SCAN can choose the wrong magnetic order, or give one to a crystal that really has none."], "caution": "Some of these results are doubtful; see the notes after them.", "structure": {"cell": {"a": 11.235, "b": 8.019, "c": 7.469, "beta": 100.97}, "sites": [["Ba", "4i", 0.2202, 0, 0.1407], ["Ru", "4i", 0.373, 0, 0.7427], ["Br", "4i", 0.0419, 0, 0.7549], ["O", "4i", 0.2966, 0, 0.5221], ["O", "4i", 0.4725, 0, 0.2253], ["O", "8j", 0.1717, 0.3303, 0.1398]], "relaxed_in": "r²SCAN", "before_relaxation": {"source": "a calculated one from the Alexandria database", "space_group": "C2/m", "cell": {"a": 11.311, "b": 8.228, "c": 7.676, "beta": 103.35}, "sites": [["Ba", "4i", 0.2198, 0, 0.1413], ["Ru", "4i", 0.3686, 0, 0.7439], ["Br", "4i", 0.0367, 0, 0.7563], ["O", "4i", 0.2999, 0, 0.5161], ["O", "4i", 0.4736, 0, 0.2233], ["O", "8j", 0.1752, 0.3299, 0.1458]]}}, "values": {"formation_energy_eV_per_atom": -1.526, "energy_above_hull_meV_per_atom": 95, "cohesive_energy_eV_per_atom": 4.53, "band_gap_eV": 0.27, "gap_is_direct": false, "least_direct_gap_eV": 0.3, "density_g_per_cm3": 3.84, "volume_Å3_per_atom": 23.59, "magnetic_order": "antiferromagnetic", "kind_of_order_is_decided_in_this_method": true, "net_moment_μB_per_formula_unit": 0.0, "dimensions_of_bonding": 3, "is_polar": false, "nearest_neighbours_Å": {"Ru–O": 1.71, "Ba–O": 2.7, "Ba–Br": 3.18}, "neighbours": {"Ba": "6 O at 2.70 to 2.95 Å and 2 Br at 3.18 and 3.19 Å", "Ru": "4 O (2 at 1.71 and 2 at 1.74 Å) [RuO₄ tetrahedron, angles 103 to 117°]", "Br": "2 Ba at 3.18 and 3.19 Å (103° apart)", "O1": "1 Ru at 1.71 Å and 1 Ba at 2.82 Å", "O2": "1 Ru at 1.71 Å and 1 Ba at 2.78 Å", "O3": "1 Ru at 1.74 Å and 2 Ba at 2.70 and 2.95 Å"}, "shortest_distances_of_other_pairs_Å": {"Ba–Ru": 3.71}, "lowest_mixture_of_other_formulas": [{"formula": "BaRu2O6", "space_group": "P-31m", "share_of_atoms": 0.643, "formation_energy_eV_per_atom": -1.666, "structure_is_by_analogy": true}, {"formula": "BaBr2", "space_group": "Pnma", "share_of_atoms": 0.214, "formation_energy_eV_per_atom": -2.547, "structure_is_from": "the Materials Project"}, {"formula": "O2", "space_group": "C2/m", "share_of_atoms": 0.143, "formation_energy_eV_per_atom": -0.028, "structure_is_from": "the Materials Project"}], "energy_above_that_mixture_meV_per_atom": 95}, "notes_on_the_results": {"notes": ["Through its 2 Br and 6 O, Ba shares edges with 3 Ba and 1 Ru, and corners with 4 Ru. Through its 4 O, Ru shares an edge with 1 Ba, and corners with 4 Ba.", "Without a U, the gap in r²SCAN of a compound with moments on an open d shell can be several times too narrow."]}, "run_times": {"relaxation_and_ground_state": ["The learned potential PET-MAD, first guess at the structure, which DFT may not use (14 atoms): 18 s on 4 vCPUs (AMD EPYC).", "r²SCAN single point, 9 runs (14 atoms): from 11 s (45 k-points, light settings) to 31 s (45 k-points, spin-polarised, light settings) on 4 vCPUs (Intel Xeon), summing to 3.0 min.", "r²SCAN single point, 14 runs (spin-polarised): from 5 s (28 atoms, 25 k-points, light settings) to 32 s (28 atoms, 72 k-points) on 16 vCPUs, summing to 3.4 min.", "r²SCAN relaxation (14 atoms, 135 k-points, spin-polarised, 8 steps): 52 s on 16 vCPUs (Intel Xeon).", "r²SCAN single point with band energies, 2 runs (28 atoms, 72 k-points, spin-polarised): 19 s (bands at 29 k-points) and 91 s (bands at 98 k-points) on 16 vCPUs.", "Together these used 1.8 vCPU-hours."]}}